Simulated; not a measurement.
{"formula": "Sr3CaS4", "space_group": "Cmmm", "property": "Seebeck coefficient against doping and temperature", "of": {"carriers": "electrons"}, "method": {"name": "Boltzmann equation at a constant relaxation time, on r²SCAN's bands with spin–orbit coupling and without rVV10", "program": "The DFT code and BoltzTraP2 26.3.1", "known_error": "In our only tests with gaps over 1 eV in r²SCAN, on three oxides and TiCoSb, whose gaps reach 2.2 eV, it fell short of all 14 measured coefficients, typically by a third."}, "notes": ["BoltzTraP2 interpolated the bands from 196 k-points that symmetry leaves distinct, and misses further points near the edges by about 1 meV.", "Each mass is that of one parabolic band with as many electrons and the same conductivity or Seebeck coefficient.", "The values without an axis are for grains of all orientations side by side.", "While one sign of carrier conducts, the coefficient depends on how the relaxation time changes with energy, and not on its length. The second set of values has scattering in proportion to the density of states, which in doped crystals missed measurements by more, nearly always falling short, and sometimes had the wrong sign.", "The highest power factor is sought among the dopings of 10¹⁷ to 10²¹ per cm³ that give the coefficient the carriers' own sign, and leave the Fermi level within 0.5 eV of the gap.", "Doping only moves the Fermi level in the static crystal's bands, which is crude at 10²¹ per cm³. Phonon drag and polarons are left out, and whether the crystal can be so doped or so heated isn't calculated.", "The remaining notes are on the crystal's structure and ground state.", "The gap in r²SCAN+rVV10 is typically 20 to 30% too narrow, by our tests."], "structure": {"cell": {"a": 8.396, "b": 11.869, "c": 4.196}, "sites": [["Sr", "2a", 0, 0, 0], ["Sr", "4f", 0.25, 0.25, 0.5], ["Ca", "2b", 0.5, 0, 0], ["S", "4h", 0.2587, 0, 0.5], ["S", "4i", 0, 0.2545, 0]], "relaxed_in": "r²SCAN+rVV10", "starting_structure": "a calculated one from the Materials Project"}, "values": {"net_doping_per_cm3": [1e+18, 1e+19, 1e+20, 1e+21], "seebeck_coefficient_microvolt_per_K": {"300 K": [-499, -303, -128, -33], "600 K": [-590, -392, -203, -65], "900 K": [-643, -445, -252, -95]}, "seebeck_coefficient_with_scattering_by_density_of_states_microvolt_per_K": {"300 K": [-436, -247, -94, -18], "600 K": [-538, -342, -160, -40], "900 K": [-593, -395, -205, -63]}, "seebeck_coefficient_by_axis_microvolt_per_K": {"a": {"300 K": [-500, -305, -129, -32], "600 K": [-590, -392, -202, -65], "900 K": [-643, -445, -252, -96]}, "b": {"300 K": [-495, -301, -128, -34], "600 K": [-589, -391, -202, -67], "900 K": [-643, -445, -252, -96]}, "c": {"300 K": [-500, -305, -129, -32], "600 K": [-591, -393, -203, -63], "900 K": [-643, -446, -252, -92]}}, "conductivity_over_relaxation_time_1e18_per_ohm_m_s": {"300 K": [0.064, 0.64, 6.4, 60], "600 K": [0.064, 0.64, 6.4, 60], "900 K": [0.063, 0.63, 6.3, 60]}, "conductivity_over_relaxation_time_by_axis_1e18_per_ohm_m_s": {"a": {"300 K": [0.063, 0.63, 6.4, 59], "600 K": [0.063, 0.63, 6.3, 59], "900 K": [0.062, 0.62, 6.2, 59]}, "b": {"300 K": [0.067, 0.67, 6.6, 61], "600 K": [0.066, 0.66, 6.5, 62], "900 K": [0.065, 0.65, 6.4, 62]}, "c": {"300 K": [0.062, 0.63, 6.3, 60], "600 K": [0.063, 0.63, 6.3, 60], "900 K": [0.062, 0.62, 6.2, 59]}}, "fermi_level_above_the_conduction_band_bottom_eV": {"300 K": [-0.08, -0.02, 0.07, 0.34], "600 K": [-0.22, -0.1, 0.04, 0.33], "900 K": [-0.38, -0.2, 0.0, 0.32]}, "conductivity_mass_in_electron_masses": {"300 K": [0.44, 0.44, 0.44, 0.47], "600 K": [0.44, 0.44, 0.44, 0.47], "900 K": [0.45, 0.45, 0.45, 0.47]}, "seebeck_mass_in_electron_masses": {"300 K": [1.0, 1.0, 1.1, 1.1], "600 K": [1.1, 1.1, 1.1, 1.1], "900 K": [1.1, 1.1, 1.1, 1.1]}, "highest_power_factor_over_relaxation_time_1e10_W_per_m_K2_s": {"300 K": 11, "600 K": 29, "900 K": 55}, "doping_at_that_power_factor_per_cm3": {"300 K": 1e+20, "600 K": 3e+20, "900 K": 6e+20}, "seebeck_coefficient_at_that_power_factor_microvolt_per_K": {"300 K": -128, "600 K": -133, "900 K": -124}, "gap_of_these_bands_eV": 2.81}, "ground_state": {"method": "r²SCAN+rVV10", "program": "dft", "energy_above_hull_meV_per_atom": 14, "magnetic_order": "none"}, "notes_on_the_results": {"notes": ["The bands have a gap of 2.81 eV, against a gap of 2.85 eV without spin–orbit coupling.", "Within 0.3 eV of their bottom, the conduction bands have minima at the zone-boundary point k = (0, 1, 0.5) (one valley), at Γ (one valley, 0.01 eV higher) and at the zone-boundary point k = (0, 1, 0.5) (one valley, 0.02 eV higher). Here k is in the reciprocal axes of the conventional cell. Valleys with a barrier of under 15 meV between them count as one."]}, "run_times": {"this_property": ["r²SCAN single point, 2 runs (8 atoms): 10 s (54 k-points) and 10 s (225 k-points) on 4 vCPUs (AMD EPYC).", "r²SCAN single point with band energies, 2 runs (8 atoms, 54 k-points): 8 s (bands at 8 k-points) and 14 s (bands at 76 k-points) on 4 vCPUs (AMD EPYC).", "r²SCAN+SOC single point with band energies, 3 runs (8 atoms, 54 k-points): from 10 s (bands at 45 k-points) to 19 s (bands at 73 k-points) on 16 vCPUs (AMD EPYC), summing to 47 s.", "BoltzTraP2, band interpolation and Boltzmann transport (8 atoms, 11 bands, 196 irreducible k-points): 5 s on 4 vCPUs (Intel Xeon).", "BoltzTraP2, band interpolation and search for valleys (8 atoms, 11 bands, 196 irreducible k-points): 3 s on 4 vCPUs (Intel Xeon).", "Together these used 16 vCPU-minutes."]}}